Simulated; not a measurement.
{"formula": "Rb2TlTaS4", "space_group": "I-4", "property": "effective masses", "method": {"name": "r²SCAN+rVV10 without spin–orbit coupling or phonons, as the bare bands' conductivity masses, averaged over each edge's carriers at 300 K", "program": "The DFT code and BoltzTraP2 26.3.1", "known_error": "We have no test on bands as narrow as its holes', whose masses depend strongly on the functional, and whose real carriers often hop as small polarons, while in our tests the electrons' masses of 12 semiconductors were 8% off HSE06's."}, "notes": ["A carrier's mass is the harmonic mean over directions.", "The distance to the next band is the least at one k-point, among the states within 0.1 eV of the edge.", "Spin–orbit coupling on its heavy atoms can change the masses markedly.", "Coordinates of k are in the reciprocal axes of the conventional cell.", "The remaining notes are on the crystal's structure and ground state.", "The gap in r²SCAN+rVV10 is typically 20 to 30% too narrow, by our tests."], "values": {"electron_mass_mₑ": 1.2, "electron_masses_by_direction_mₑ": {"in the ab plane": 0.93, "along c": 2.2}, "electron_density_of_states_mass_mₑ": 1.9, "effective_density_of_conduction_states_at_300_K_per_cm3": 6.5e+19, "conduction_bottom_at": "near k = (0, 0, 0.56)", "distance_to_the_next_conduction_band_eV": 0.92, "hole_mass_mₑ": 3.1, "hole_masses_by_direction_mₑ": {"in the ab plane": 3.2, "along c": 2.9}, "hole_density_of_states_mass_mₑ": 5.2, "effective_density_of_valence_states_at_300_K_per_cm3": 2.9e+20, "valence_top_at": "Γ", "distance_to_the_next_valence_band_eV": 0.86}, "structure": {"cell": {"a": 8.03, "c": 8.273}, "sites": [["Rb", "2a", 0, 0, 0], ["Rb", "2c", 0, 0.5, 0.25], ["Tl", "2b", 0, 0, 0.5], ["Ta", "2d", 0, 0.5, 0.75], ["S", "8g", 0.1578, 0.3253, 0.5963]], "relaxed_in": "r²SCAN+rVV10", "starting_structure": "a calculated one from the Alexandria database"}, "ground_state": {"method": "r²SCAN+rVV10", "program": "dft", "energy_above_hull_meV_per_atom": 89, "magnetic_order": "none"}, "run_times": {"this_property": ["r²SCAN+rVV10 single point with band energies, 2 runs (8 atoms, 32 k-points): 16 s (bands at 32 k-points) and 16 s (bands at 2 k-points) on 4 vCPUs (Intel Xeon).", "r²SCAN+rVV10 single point with band energies, 4 runs (8 atoms, 32 k-points): from 7 s (bands at 320 k-points) to 26 s (bands at 219 k-points) on 16 vCPUs, summing to 77 s.", "BoltzTraP2, band interpolation and Boltzmann transport (8 atoms, 2 bands, 468 irreducible k-points): 3 s on 4 vCPUs (Intel Xeon).", "Together these used 23 vCPU-minutes."]}}